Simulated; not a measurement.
{"formula": "La12Ni6Au", "space_group": "Im-3", "property": "relaxed structure and formation energy", "method": {"name": "r²SCAN", "program": "dft", "known_error": "On alloys and other crystals with few anions or none in our tests, it missed measured formation enthalpies by 0.05 eV per atom and volumes by 1.5% on average. Its competing phases and elements may have used any of our builds. Put on one zero, their energies agreed within 0.13 meV per atom in nine of ten, but about one magnetic run in fifty ended in another state."}, "notes": ["A learned potential took the relaxation's first steps, and DFT finished it. No distortion of lower symmetry was looked for, except any that an order of spins or orbitals brings, so the crystal may be unstable against one.", "The values with spin–orbit coupling rest on a further run, with no atom moved. All the others leave it out.", "The hull is built from a list of measured and predicted phases of these elements, in the same method. Most of those were relaxed by a learned potential and then loosely by DFT, which in a few left the potential's cell as it was.", "In our tests the cohesive energies of 22 transition metals missed by 0.4 eV per atom on average, and a compound carries its elements' errors in proportion.", "The states at the Fermi level are averaged over about 0.1 eV.", "The formation energy is relative to double hcp La, ferromagnetic fcc Ni and fcc Au.", "Our list of phases has no other structure of this formula, so none was compared."], "structure": {"cell": {"a": 10.099}, "sites": [["La", "24g", 0, 0.1823, 0.3067], ["Ni", "12e", 0.1278, 0, 0.5], ["Au", "2a", 0, 0, 0]], "relaxed_in": "r²SCAN", "before_relaxation": {"source": "a calculated one from the Alexandria database", "space_group": "Im-3", "cell": {"a": 10.134}, "sites": [["La", "24g", 0, 0.183, 0.3061], ["Ni", "12e", 0.1269, 0, 0.5], ["Au", "2a", 0, 0, 0]]}}, "values": {"formation_energy_eV_per_atom": -0.286, "energy_above_hull_meV_per_atom": 4, "cohesive_energy_eV_per_atom": 4.42, "band_gap_eV": 0.0, "states_at_fermi_level_per_eV_per_atom": 0.82, "unenhanced_sommerfeld_coefficient_mJ_per_K2_per_mol_of_atoms": 1.94, "density_g_per_cm3": 7.15, "volume_Å3_per_atom": 27.1, "magnetic_order": "none", "formation_energy_with_spin_orbit_eV_per_atom": -0.289, "band_gap_with_spin_orbit_eV": 0.0, "states_at_fermi_level_with_spin_orbit_per_eV_per_atom": 0.82, "dimensions_of_bonding": 3, "is_polar": false, "nearest_neighbours_Å": {"Ni–Ni": 2.58, "La–Ni": 2.74, "La–Au": 3.6}, "neighbours": {"La": "3 Ni (1 at 2.74 and 2 at 2.98 Å), 1 Au at 3.60 Å and 10 La at 3.68 to 3.90 Å [1 more Ni at 3.68 Å]", "Ni": "1 Ni at 2.58 Å and 6 La (2 at 2.74 and 4 at 2.98 Å)", "Au": "12 La at 3.60 Å [icosahedron]"}, "lowest_mixture_of_other_formulas": [{"formula": "La7Ni3", "space_group": "P6_3mc", "share_of_atoms": 0.658, "formation_energy_eV_per_atom": -0.2, "structure_is_from": "the Materials Project"}, {"formula": "La2NiAu", "space_group": "Pnma", "share_of_atoms": 0.21, "formation_energy_eV_per_atom": -0.585, "structure_is_by_analogy": true}, {"formula": "LaNi", "space_group": "Cmcm", "share_of_atoms": 0.132, "formation_energy_eV_per_atom": -0.264, "structure_is_from": "the Materials Project"}], "energy_above_that_mixture_meV_per_atom": 4}, "notes_on_the_results": {"notes": ["The relaxed crystal is itself among the listed phases, one from Alexandria.", "No lower state came from starting with parallel or opposed spins."]}, "run_times": {"relaxation_and_ground_state": ["The learned potential PET-OMat, first guess at the structure, which DFT may not use (19 atoms): 11 s on 4 vCPUs (Intel Xeon).", "r²SCAN single point, 12 runs: from 15 s (19 atoms, 4×4×4 k-mesh, light settings) to 2.3 min (19 atoms, 4×4×4 k-mesh, spin-polarised, light settings) on 4 vCPUs, summing to 11 min.", "r²SCAN single point, 5 runs: from 9 s (19 atoms, 6×6×6 k-mesh) to 24 s (38 atoms, 32 k-points, spin-polarised, light settings) on 16 vCPUs (AMD EPYC), summing to 84 s.", "r²SCAN relaxation (19 atoms, 5×5×5 k-mesh, 4 steps): 33 s on 4 vCPUs (Intel Xeon 6975P-C).", "r²SCAN single point with band energies (19 atoms, 5×5×5 k-mesh, bands at 35 k-points): 79 s on 4 vCPUs (Intel Xeon 6975P-C).", "r²SCAN single point with density of states (19 atoms, 32 k-points, 256-point k-mesh for the density of states): 37 s on 4 vCPUs (Intel Xeon 6975P-C).", "r²SCAN+SOC single point with density of states (19 atoms, 32 k-points, 256-point k-mesh for the density of states): 1.9 min on 4 vCPUs (Intel Xeon 6975P-C).", "Together these used 85 vCPU-minutes."]}}